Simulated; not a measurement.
{"series": "The ions of PH₃₋ₙ(NEtMe)ₙ, in the gas", "what_changes": "the number of H ligands that NEtMe replaces, n", "about": "These values are gathered from the members' own records, and the series may have further members that aren't given here. A pair of members is compared in the methods that have both. The methods disagree on it if two put it in opposite orders, each by more than any stated margin, and it's otherwise too close to tell if one is within that margin. Signs are counted likewise. A percentage is null where the mean size is within the margin. Agreement between methods doesn't show that they're right.", "quantities": [{"quantity": "the vertical ionisation energy, in eV", "methods_and_checks": ["Single points in PySCF, in a triple-zeta basis with diffuse functions (quadruple zeta for CCSD(T)), on ωB97X-D3(BJ) structures, with a shared spin–orbit shift and, unless the value is vertical, zero-point energy. A member may never have been made. The check that follows covers only the members that are marked as within it. On 58 measured vertical ionisation energies of main-group molecules (all closed-shell, and mostly halides, hydrides and organics), ωB97M-V is off by a mean of 0.14 eV (1.3%), which passes the limit of 3% that was set beforehand, as do its trends."], "members": [{"member": "PH3", "note": "It's within the check.", "ωB97M-V": 10.55, "PBE0-D3(BJ)": 10.45, "r²SCAN-D4": 10.41, "B2GP-PLYP-D3(BJ)": 10.44, "CCSD(T)": 10.56}, {"member": "PH2(NEtMe)", "ωB97M-V": 8.55, "PBE0-D3(BJ)": 8.39, "r²SCAN-D4": 8.29, "B2GP-PLYP-D3(BJ)": 8.53, "CCSD(T)": 8.61}, {"member": "PH(NEtMe)2", "ωB97M-V": 7.98, "PBE0-D3(BJ)": 7.64, "r²SCAN-D4": 7.43, "B2GP-PLYP-D3(BJ)": 7.8, "CCSD(T)": 7.93}], "agreement": {"margin": 0.05, "all methods": {"on_each_member's_sign": {"agree": 3, "disagree": 0}, "on_each_pair's_order": {"agree": 3, "disagree": 0}}, "PBE0-D3(BJ) against ωB97M-V": {"on_each_member's_sign": {"agree": 3, "disagree": 0}, "on_each_pair's_order": {"agree": 3, "disagree": 0}, "mean_difference": -0.2, "mean_absolute_difference_as_percent_of_the_mean_size": 2.2, "mean_absolute_difference_in_changes_between_members_as_percent_of_their_mean_size": 9.3}, "r²SCAN-D4 against ωB97M-V": {"on_each_member's_sign": {"agree": 3, "disagree": 0}, "on_each_pair's_order": {"agree": 3, "disagree": 0}, "mean_difference": -0.317, "mean_absolute_difference_as_percent_of_the_mean_size": 3.5, "mean_absolute_difference_in_changes_between_members_as_percent_of_their_mean_size": 16.0}, "B2GP-PLYP-D3(BJ) against ωB97M-V": {"on_each_member's_sign": {"agree": 3, "disagree": 0}, "on_each_pair's_order": {"agree": 3, "disagree": 0}, "mean_difference": -0.103, "mean_absolute_difference_as_percent_of_the_mean_size": 1.1, "mean_absolute_difference_in_changes_between_members_as_percent_of_their_mean_size": 6.2}, "CCSD(T) against ωB97M-V": {"on_each_member's_sign": {"agree": 3, "disagree": 0}, "on_each_pair's_order": {"agree": 3, "disagree": 0}, "mean_difference": 0.00667, "mean_absolute_difference_as_percent_of_the_mean_size": 0.4, "mean_absolute_difference_in_changes_between_members_as_percent_of_their_mean_size": 4.3}}}, {"quantity": "the adiabatic ionisation energy, in eV", "methods_and_checks": ["Single points in PySCF, in a triple-zeta basis with diffuse functions (quadruple zeta for CCSD(T)), on ωB97X-D3(BJ) structures, with a shared spin–orbit shift and, unless the value is vertical, zero-point energy. A member may never have been made. Each ion has the lowest form that any start reached. Other isomers weren't searched for, and may lie lower. The check that follows covers only the members that are marked as within it. On 34 measured adiabatic ionisation energies of main-group molecules (mostly small hydrides, halides and alkyls, and none of Ga, In, Sn or Zn), ωB97M-V is off by a mean of 0.16 eV (1.6%), which passes the limit of 3% that was set beforehand, as do its trends."], "members": [{"member": "PH3", "ωB97M-V": 9.85, "PBE0-D3(BJ)": 9.72, "r²SCAN-D4": 9.68, "B2GP-PLYP-D3(BJ)": 9.68, "CCSD(T)": 9.81}, {"member": "PH2(NEtMe)", "ωB97M-V": 7.75, "PBE0-D3(BJ)": 7.57, "r²SCAN-D4": 7.47, "B2GP-PLYP-D3(BJ)": 7.66, "CCSD(T)": 7.79}, {"member": "PH(NEtMe)2", "ωB97M-V": 7.24, "PBE0-D3(BJ)": 7.02, "r²SCAN-D4": 6.91, "B2GP-PLYP-D3(BJ)": 7.1, "CCSD(T)": 7.26}], "agreement": {"margin": 0.05, "all methods": {"on_each_member's_sign": {"agree": 3, "disagree": 0}, "on_each_pair's_order": {"agree": 3, "disagree": 0}}, "PBE0-D3(BJ) against ωB97M-V": {"on_each_member's_sign": {"agree": 3, "disagree": 0}, "on_each_pair's_order": {"agree": 3, "disagree": 0}, "mean_difference": -0.177, "mean_absolute_difference_as_percent_of_the_mean_size": 2.1, "mean_absolute_difference_in_changes_between_members_as_percent_of_their_mean_size": 3.4}, "r²SCAN-D4 against ωB97M-V": {"on_each_member's_sign": {"agree": 3, "disagree": 0}, "on_each_pair's_order": {"agree": 3, "disagree": 0}, "mean_difference": -0.26, "mean_absolute_difference_as_percent_of_the_mean_size": 3.1, "mean_absolute_difference_in_changes_between_members_as_percent_of_their_mean_size": 6.1}, "B2GP-PLYP-D3(BJ) against ωB97M-V": {"on_each_member's_sign": {"agree": 3, "disagree": 0}, "on_each_pair's_order": {"agree": 3, "disagree": 0}, "mean_difference": -0.133, "mean_absolute_difference_as_percent_of_the_mean_size": 1.6, "mean_absolute_difference_in_changes_between_members_as_percent_of_their_mean_size": 3.1}, "CCSD(T) against ωB97M-V": {"on_each_member's_sign": {"agree": 3, "disagree": 0}, "on_each_pair's_order": {"agree": 3, "disagree": 0}, "mean_difference": 0.00667, "mean_absolute_difference_as_percent_of_the_mean_size": 0.4, "mean_absolute_difference_in_changes_between_members_as_percent_of_their_mean_size": 3.1}}}, {"quantity": "the peak of the total cross section for ionisation by electrons, in Å²", "methods_and_checks": ["The binary-encounter-Bethe (BEB) model, on PySCF's Hartree–Fock orbitals with its threshold moved to DFT's ionisation energy, or on G₀W₀'s levels from ωB97X-D3(BJ). Both have core potentials beyond Ne. On 13 measured peak cross sections of main-group molecules (etchants, CO2 and halides of Si, Ga, Ge and Sn), BEB on Hartree–Fock's levels is off by a mean of 1.54 Å² (20.6%), and it misses the limits that were set beforehand (20% in values, 50% in their differences, and 85% of those with the right sign). On those 13, BEB on G₀W₀'s levels is off by 22.7%, and misses the limits too. On 7 more (alcohols, oxides of nitrogen and C2H2), which are too few to judge, the two are off by 12.5% and 20.6%, or 16.1% and 19.5% with a rough value for SiMe4."], "members": [{"member": "PH3", "BEB on Hartree–Fock's levels": 4.86, "BEB on G₀W₀'s levels": 5.08}, {"member": "PH2(NEtMe)", "BEB on Hartree–Fock's levels": 14.5, "BEB on G₀W₀'s levels": 15.9}, {"member": "PH(NEtMe)2", "BEB on Hartree–Fock's levels": 24.1, "BEB on G₀W₀'s levels": 27.1}], "agreement": {"BEB on G₀W₀'s levels against BEB on Hartree–Fock's levels": {"on_each_member's_sign": {"agree": 3, "disagree": 0}, "on_each_pair's_order": {"agree": 3, "disagree": 0}, "mean_difference": 1.54, "mean_absolute_difference_as_percent_of_the_mean_size": 10.6, "mean_absolute_difference_in_changes_between_members_as_percent_of_their_mean_size": 14.4}}}, {"quantity": "the mean static electronic polarisability, in Å³", "methods_and_checks": ["ωB97M-V without its VV10 term, in PySCF, with all electrons in x2c-TZVPPall and diffuse functions. The polarisability is the electronic part alone, from the dipole in small static fields. The check that follows covers only the members that are marked as within it. On 16 measured polarisabilities (of hydrides, halides, three metallocenes and OsO4), ωB97M-V is off by a mean of 0.31 Å³ (3.6%), which passes the limit of 6% that was set beforehand, as do its trends."], "members": [{"member": "PH3", "note": "It's within the check.", "ωB97M-V": 4.53}, {"member": "PH2(NEtMe)", "ωB97M-V": 11.2}, {"member": "PH(NEtMe)2", "ωB97M-V": 17.8}]}]}